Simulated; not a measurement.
{"formula": "WRu3", "space_group": "Pmmn", "property": "surface energy and work function", "of": {"face": "(0 0 1)", "termination": "2 Ru, with WRu at 0.79 Å beneath it as cut"}, "method": {"name": "r²SCAN on a slab", "program": "dft", "known_error": "In our r²SCAN tests, work functions were 0.2 eV too low on average and up to 0.7 (37 faces of 16 crystals), and five elements' mean surface energies within 21% of measurement; compounds' are untested."}, "notes": ["The surface stress is rough: in our test on one face of a metal, it went from 0.8 to 1.9 N/m with the mesh and the thickness.", "The cut breaks 33.7 Ru–Ru (2.68 to 2.73 Å) and 16.9 W–Ru (2.75 Å) bonds per nm², for the two new faces together.", "The slab is bare and stoichiometric. A learned potential (PET-OMat) chose its cut and starting positions, from which r²SCAN relaxed it. A reconstruction may have been missed, and no other thickness was tried.", "The values leave out spin–orbit coupling."], "caution": "The crystal's structure or ground state is in some doubt; see the notes after the results.", "structure": {"origin_choice": 2, "cell": {"a": 4.334, "b": 5.476, "c": 4.739}, "sites": [["W", "2a", 0.25, 0.25, 0.1626], ["Ru", "2b", 0.25, 0.75, 0.1683], ["Ru", "4e", 0.25, 0.0001, 0.6669]], "relaxed_in": "r²SCAN", "starting_structure": "a calculated one from the Alexandria database", "slab": {"atoms": 24, "thickness_A": 14.2, "surface_cell": {"a": 4.33, "b": 5.48, "gamma": 90.0}}}, "values": {"surface_energy_J_per_m2": 2.68, "work_function_eV": 4.7, "tensile_surface_stress_averaged_over_directions_N_per_m": 3.1, "outer_atoms_move_out_from_slab_middle_A": {"Ru": -0.09}}, "ground_state": {"method": "r²SCAN", "program": "dft", "energy_above_hull_meV_per_atom": 16, "magnetic_order": "none"}, "notes_on_the_results": {"notes": ["The remaining notes are on the crystal's structure and ground state.", "The crystal lies 16 meV per atom above another structure of this formula, one from the Materials Project in space group P6_3/mmc."]}, "run_times": {"this_property": ["The learned potential PET-OMat, first guess at the structure, which DFT may not use (8 atoms): 6 s on 4 vCPUs (AMD EPYC).", "The learned potential PET-OMat, screening and relaxations of candidate slabs, 3 runs (at most 112 atoms): from 26 s (1 face) to 1.7 min (12 faces) on 16 vCPUs, summing to 2.7 min.", "r²SCAN relaxation in a fixed cell, 4 runs (cell with vacuum): from 37 s (24 atoms, 63 k-points, 5 steps) to 1.8 min (48 atoms, 36 k-points, 7 steps) on 16 vCPUs (Intel Xeon), summing to 3.8 min.", "r²SCAN single point, 8 runs: from 11 s (8 atoms, 1,800 k-points) to 86 s (24 atoms, 156 k-points, cell with vacuum) on 16 vCPUs (Intel Xeon), summing to 4.6 min.", "Together these used 3.0 vCPU-hours.", "These runs were for 4 cuts of its faces together."]}}